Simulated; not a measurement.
{"formula": "CsAgIn2I8", "space_group": "P-3", "property": "orbital make-up of the electronic states", "method": {"name": "r²SCAN+rVV10, with Löwdin's projections of the states", "program": "our DFT code", "known_error": "In our tests on 61 crystals, our DFT code and VASP agreed within 0.05 eV on a centre and 1 point on a share nine times in ten, but another choice of orbitals often changes a share by 10 to 60% of itself, and typically moves a centre by 0.1 eV, or by 0.3 for an early metal's d and 0.7 for a metal's p."}, "notes": ["Our DFT code projects the states on free atoms' orbitals, made orthogonal by Löwdin's method, and our own script averages over energy, so counts and shares are approximate.", "A shell's centre is the mean energy of the middle 80% of its filled states, over all its element's atoms, and its marks are the means around their 10% and 90% points. Its count includes its share of the bonds, so a formally empty shell has one too.", "Energies are from the valence-band top, and states are counted down to −12 eV, or −17 for Cs 5p, In 5s, In 5p and I 5p. A shell may have gaps between its marks, so its centre is a mean and needn't be a level. Weight in a distant band can pull a mark far out, and the centre too.", "The shares of the highest filled and the lowest empty state are means over any states that are degenerate with them. Those within 0.3 eV can differ, since a flatter band nearby can outweigh that state.", "The rest of the states lies in shells that aren't named, such as most elements' outer s, or in no orbital, as between the atoms. Most metals' empty p shells aren't projected on, so their neighbours' counts and shares take in part of that weight.", "The empty d shell of Cs isn't projected on, so the other atoms' shares take in part of that weight.", "These states are calculated without spin–orbit coupling, which would split Cs 5p, I 5p and In 5p.", "The remaining notes are on the crystal's structure and ground state.", "r²SCAN+rVV10 puts Cu's and Ag's filled d levels too high, so such a compound's gap is typically 1 to 2 eV too narrow, and can close.", "With spin–orbit coupling a gap in r²SCAN+rVV10 is usually too narrow, so it needn't be nearer the real one than the gap without."], "structure": {"cell": {"a": 7.42, "c": 10.52}, "sites": [["Cs", "1a", 0, 0, 0], ["Ag", "1b", 0, 0, 0.5], ["In", "2d", "1/3", "2/3", 0.2539], ["I", "2d", "1/3", "2/3", -0.0057], ["I", "6g", 0.0219, 0.3375, 0.6695]], "relaxed_in": "r²SCAN+rVV10", "starting_structure": "a calculated one from the Alexandria database"}, "values": {"filled_shells": {"Cs 5p": {"electrons_per_atom": 6.0, "centre_eV": -7.76, "lower_mark_eV": -7.8, "upper_mark_eV": -7.7}, "Ag 4d": {"electrons_per_atom": 9.9, "centre_eV": -2.66, "lower_mark_eV": -3.4, "upper_mark_eV": -1.0}, "In 5s": {"electrons_per_atom": 1.1, "centre_eV": -6.05, "lower_mark_eV": -12.3, "upper_mark_eV": -4.4}, "In 5p": {"electrons_per_atom": 1.6, "centre_eV": null, "lower_mark_eV": null, "upper_mark_eV": -1.6}, "I 5p": {"electrons_per_atom": 5.3, "centre_eV": -1.67, "lower_mark_eV": -3.6, "upper_mark_eV": -0.5}}, "shares_within_0.3_eV_of_the_valence_band_top_percent": {"I 5p": 78, "Ag 4d": 19, "In 5p": 1, "the rest": 2}, "shares_within_0.3_eV_of_the_conduction_band_bottom_percent": {"I 5p": 39, "In 5s": 36, "the rest": 25}, "shares_of_the_highest_filled_state_percent": {"I 5p": 81, "Ag 4d": 17, "the rest": 1}, "shares_of_the_lowest_empty_state_percent": {"In 5s": 35, "I 5p": 34, "the rest": 31}}, "ground_state": {"method": "r²SCAN+rVV10", "program": "our DFT code", "energy_above_hull_meV_per_atom": 1, "magnetic_order": "none"}, "notes_on_the_results": {"notes": ["Part of In 5p lies far down, among the s bands, which pull its lower mark down to −11.9 eV, and can pull its centre too, which comes out at −5.01 eV, so neither is given as a value.", "The highest energy at which Cs 5p holds most of the states is −7.74 eV, and the next band begins 2.40 eV above that."]}, "run_times": {"this_property": ["Our DFT code, r²SCAN+rVV10 single point with density of states (12 atoms, 48 k-points, 486-point k-mesh for the density of states): 37 s on 16 vCPUs (Intel Xeon)."]}}